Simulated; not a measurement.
{"formula": "Ti4InSbN2", "space_group": "P-6m2", "property": "orbital make-up of the electronic states", "method": {"name": "r²SCAN, with Löwdin's projections of the states", "program": "our DFT code", "known_error": "In our tests on 61 crystals, our DFT code and VASP agreed within 0.05 eV on a centre and 1 point on a share nine times in ten, but another choice of orbitals often changes a share by 10 to 60% of itself, and typically moves a centre by 0.1 eV, or by 0.3 for an early metal's d and 0.7 for a metal's p."}, "notes": ["Our DFT code projects the states on free atoms' orbitals, made orthogonal by Löwdin's method, and our own script averages over energy, so counts and shares are approximate.", "The values leave out spin–orbit coupling."], "values": {"filled_shells": null, "shares_at_the_fermi_level_percent": null}, "structure": {"cell": {"a": 3.181, "c": 13.25}, "sites": [["Ti", "2g", 0, 0, 0.3361], ["Ti", "2h", "1/3", "2/3", 0.1795], ["In", "1a", 0, 0, 0], ["Sb", "1d", "1/3", "2/3", 0.5], ["N", "2i", "2/3", "1/3", 0.2563]], "relaxed_in": "r²SCAN", "starting_structure": "a calculated one from the Open Quantum Materials Database"}, "ground_state": {"method": "r²SCAN", "program": "our DFT code", "energy_above_hull_meV_per_atom": 85, "magnetic_order": "none"}, "notes_on_the_results": {"notes": ["A run for this analysis departs from the ground state's: a moment differs by 0.20 μB. So one of the two isn't converged, or they are in different states. For that reason its figures, which follow, don't count as the crystal's values. Filled states per atom, of the shells that this analysis covers, with their centre, and in brackets their mean energies around the 10% and the 90% mark: Ti 3d, 2.8 electrons at −2.53 eV (−5.98 to −0.25); In 5s, 1.2 electrons at −5.79 eV (−8.80 to −2.49); In 5p, 2.3 electrons at −3.00 eV (−7.11 to −1.19); Sb 5s, 1.6 electrons at −10.33 eV (−12.89 to −5.46); Sb 5p, 3.5 electrons at −4.06 eV (−7.46 to −1.03); N 2p, 4.1 electrons at −5.54 eV (−6.60 to −4.54). Energies are from the Fermi level, and states are counted down to −12 eV, or −17 for In 5s and Sb 5s. A shell may have gaps between its marks, and a little weight in a distant band can pull either one far out.", "A run for this analysis departs from the ground state's: a moment differs by 0.20 μB. So one of the two isn't converged, or they are in different states. For that reason its figures, which follow, don't count as the crystal's values. States at the Fermi level, per eV and per atom of each element: Ti 3d 1.226, In 5s 0.047, In 5p 0.254, Sb 5s 0.023, Sb 5p 0.608 and N 2p 0.074. So the states there are 80% Ti 3d, 1% In 5s, 4% In 5p, 10% Sb 5p, 2% N 2p and 3% in other orbitals. All the states, of both spins, per eV and atom: 0.770 at the Fermi level. Below it they average 0.686 over 0.3 eV and 0.467 over 1.5 eV, and above it 0.538 and 0.726. Within 1.5 eV of the Fermi level, and averaged over about 0.1 eV, that density is highest (0.93) at +1.40 eV. It is lowest (0.33) at −0.95 eV."]}, "run_times": {"this_property": ["Our DFT code, r²SCAN single point with density of states, 3 runs (8 atoms, 2,880-point k-mesh for the density of states, spin-polarised): from 31 s (507 k-points) to 2.5 min (1,444 k-points) on 16 vCPUs, summing to 3.9 min."]}}